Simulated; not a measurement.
{"formula": "ZnGeAs2", "space_group": "I-42d", "property": "the band gap in LAK, TASK, mTASK or HLE17, semilocal stand-ins for a hybrid", "method": {"name": "a meta-GGA made for gaps, starting from the crystal as relaxed in r²SCAN", "program": "VASP 6.6.1", "settings": {"functional": "HLE17"}, "run_in": "HLE17", "in_general": "Each meta-GGA is self-consistent on the ground state's structure and magnetic order, without spin–orbit coupling. In our tests against measured gaps, mean errors for s–p semiconductors and wide-gap insulators were: TASK +0.1 and −0.5 eV, mTASK +0.4 and +0.5, LAK −0.2 and −2.4, HLE17 −0.3 and −1.7, and r²SCAN −0.6 and −2.5. All were low for oxides with empty d shells, and TASK averaged −0.7 in oxides and fluorides. VASP gives the levels, and our own scripts find the band edges. Any check in GPAW calls Libxc through a wrapper of our own for LAK and HLE17, and makes some of its PAW files afresh.", "caveats": ["HLE17's authors scaled its exchange and correlation empirically, partly to match semiconductors' measured band gaps, and this crystal may have been among those used."]}, "values": {"band_gap_in_HLE17_in_eV": 0.33, "excess_of_the_least_direct_gap_over_the_band_gap_in_HLE17_in_eV": 0}, "structure": {"cell": {"a": 5.672, "c": 11.203}, "sites": [["Zn", "4a", 0, 0, 0], ["Ge", "4b", 0, 0, 0.5], ["As", "8d", 0.2509, 0.25, 0.125]], "relaxed_in": "r²SCAN", "starting_structure": "a measured one from the Crystallography Open Database"}, "notes_on_the_results": {"notes": ["Band gap in HLE17, by VASP, on the structure that r²SCAN gave: 0.33 eV, direct, at Γ.", "Band gap in r²SCAN itself, by our DFT code in the ground state: 0.60 eV, direct, at Γ."]}, "run_times": {"this_calculation": ["VASP, HLE17 ground state and band-edge search (8 atoms, 5×5×5 k-mesh): 1.8 min on 16 vCPUs (AMD EPYC)."]}}